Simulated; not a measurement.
{"material": "amorphous Ge₃₂As₁₄Se₅₄", "family": "infrared chalcogenide glasses", "design": {"base": "Se", "second": "As", "second_percent": 14, "third": "Ge", "third_percent": 32, "fourth": null, "fourth_percent": 0}, "nominal_atomic_percent": {"As": 14.0, "Ge": 32.0, "Se": 54.0}, "method": "One cell of this glass, which learned potentials quenched from the melt and DFT then relaxed. One cell's values scatter about the glass's. The melts were cooled under a load, which was chosen to bring six trial glasses near their measured densities. So fast a quench leaves more disorder than a real glass has, and the composition may really crystallise or unmix. VASP then calculated the cells in r²SCAN+rVV10 at one k-point, without spin. A cell counts as relaxed if no force is over 0.15 eV/Å. A learned potential proposes how the ions follow a strain or a field, and directions in which it slides are pinned. That can leave one cell's modulus a fifth too high. The moduli are Voigt's averages, an upper bound. Neighbours are counted within 0.4 Å of the sum of their covalent radii but not across four-membered rings, and their means are over the atoms. The mean bond length averages each kind of bond's median. The formation energy is from the elements' crystals and molecules, whose runs had their own cutoff and k-meshes, with no correction. The electrons' responses are plain r²SCAN's. The spectrum is of independent electrons on a finer mesh, with the empty bands raised by HSE06's shift. Tauc's line is fitted where α is 100,000 to 400,000 per cm. The index is at 1550 nm, from that spectrum alone. The index leaves out the defects' absorption, below the Tauc gap or under 0.25 eV in r²SCAN. A nearly gapless cell's index can be a fifth from the others'.", "check_against_measurements": {"summary": "Against measurements on chalcogenide films and glasses, this method's mean error, and its root-mean-square error in a change, were: density 3% low and 4% (32 cases, and 1 with no value); Young's modulus 14% low and 20% (32 cases); index 7% high and 11% (18 cases); dielectric constant κ 4% high and 24% (8 cases, and 2 with no value); Tauc gap 22% low and 29% (27 cases). Over amorphous materials of all sorts, they were 1% high and 2% for 50 bond lengths, and 1% high and 13% for 53 coordination numbers. Between like materials the Tauc gap did no better than predicting no change. There were too few cases to judge dielectric constant κ. No formation energy or thermal conductivity was compared.", "properties": {"density": {"bar": "met", "least_change_taken_as_resolved": "10%"}, "Young's modulus": {"bar": "missed, with an error in a change of 20%, against a bar of 13% and 44% for predicting no change", "least_change_taken_as_resolved": "22%"}, "refractive index": {"bar": "missed, with an error in a change of 11%, against a bar of 3.5% and 22% for predicting no change", "least_change_taken_as_resolved": "13%"}, "mean bond length": {"bar": "missed, with an error in a change of 2.7% among films, against a bar of 2% and 22% for predicting no change", "least_change_taken_as_resolved": "4%"}, "mean coordination number": {"bar": "missed, with an error in a change of 13% (15% among films), against a bar of 10% and 69% for predicting no change", "least_change_taken_as_resolved": "17%"}}, "failed": {"Tauc gap, between like materials": "an error in a change of 29%, against a bar of 9% and 24% for predicting no change"}}, "atoms_in_the_cell": {"As": 14, "Ge": 32, "Se": 54}, "density_g_per_cm3": 4.498, "youngs_modulus_gpa": 21.286, "mean_coordination": 2.76, "mean_bond_length_angstrom": 2.43, "formation_energy_ev_per_atom": -0.131, "refractive_index": 2.932, "tauc_gap_ev": 1.281, "bulk_modulus_gpa": 15.062, "shear_modulus_gpa": 8.417, "hse06_gap_between_levels_at_gamma_ev": 1.378, "failures": ["It gave no response to a field. The electrons didn't reach self-consistency."], "structure_from_the_learned_potential": {"cubic_cell_side_angstrom": 14.16, "positions_angstrom": {"As": [[9.966, 3.409, 12.249], [5.799, 13.085, 10.393], [12.58, 3.396, 5.926], [1.169, 1.433, 14.064], [10.12, 9.673, 12.449], [9.718, 10.155, 5.516], [13.962, 2.088, 7.455], [11.953, 7.257, 3.202], [13.774, 0.164, 1.463], [13.78, 0.078, 11.166], [8.307, 13.009, 10.858], [13.669, 5.544, 3.574], [8.21, 11.194, 3.743], [5.386, 11.723, 1.357]], "Ge": [[4.301, 5.414, 2.46], [0.441, 10.807, 7.215], [6.237, 7.415, 11.793], [0.392, 6.068, 1.273], [9.703, 4.045, 4.61], [2.713, 10.038, 3.423], [11.231, 11.939, 4.736], [0.199, 4.999, 10.004], [12.515, 3.775, 2.31], [13.846, 11.752, 11.499], [4.16, 8.774, 13.923], [2.918, 1.696, 1.645], [3.129, 5.605, 11.255], [6.807, 6.084, 5.256], [9.601, 6.529, 10.731], [6.898, 11.845, 7.195], [10.371, 6.402, 4.974], [14.04, 13.872, 6.325], [5.498, 5.48, 8.575], [2.925, 3.755, 8.083], [3.815, 9.401, 6.635], [11.366, 7.038, 0.016], [2.85, 6.428, 0.652], [7.837, 1.217, 11.379], [5.671, 3.579, 13.651], [3.046, 12.582, 1.285], [13.398, 8.988, 4.302], [11.001, 13.262, 13.107], [12.217, 5.083, 7.7], [0.012, 13.358, 8.846], [5.883, 2.349, 2.971], [3.051, 10.997, 10.125]], "Se": [[8.724, 12.471, 13.213], [4.586, 6.505, 4.568], [6.495, 12.374, 4.938], [6.451, 4.528, 1.765], [13.59, 1.803, 3.209], [7.399, 3.787, 5.231], [11.385, 0.105, 10.991], [2.373, 13.187, 9.272], [10.115, 3.676, 2.281], [13.566, 8.152, 0.667], [13.297, 4.274, 0.118], [9.15, 11.16, 7.576], [3.219, 6.134, 8.235], [6.325, 5.214, 10.794], [5.273, 11.028, 13.269], [3.238, 4.346, 13.609], [1.504, 8.072, 3.992], [5.412, 10.415, 8.314], [4.046, 8.192, 11.355], [2.027, 9.37, 8.45], [6.257, 7.398, 14.12], [1.595, 10.744, 1.466], [12.976, 9.025, 6.589], [8.919, 2.876, 10.089], [11.655, 13.419, 6.522], [9.737, 12.962, 3.161], [5.233, 3.225, 7.858], [4.945, 9.624, 2.573], [2.816, 11.383, 5.35], [8.549, 1.898, 13.55], [12.955, 11.231, 9.313], [8.973, 5.468, 12.938], [1.464, 10.383, 12.0], [1.791, 2.723, 6.298], [0.118, 6.237, 7.972], [10.468, 2.333, 6.052], [6.615, 13.954, 8.288], [12.343, 11.287, 13.343], [10.376, 6.553, 7.371], [1.833, 3.18, 10.132], [6.889, 6.999, 7.442], [3.428, 3.302, 3.39], [5.467, 1.158, 11.272], [11.603, 7.841, 11.679], [2.363, 13.627, 13.386], [5.099, 1.341, 0.688], [2.653, 14.03, 3.147], [8.354, 7.348, 4.032], [8.047, 8.608, 10.832], [0.774, 6.42, 11.735], [9.752, 8.98, 0.462], [13.085, 11.187, 3.412], [11.569, 0.721, 0.604], [12.132, 4.144, 9.928]]}}, "structure_relaxed_by_dft": {"cubic_cell_side_angstrom": 14.127, "positions_angstrom": {"As": [[10.007, 3.393, 12.375], [5.792, 13.034, 10.65], [12.46, 3.432, 5.954], [1.215, 1.557, 14.083], [10.183, 9.625, 12.272], [9.553, 9.948, 5.719], [13.832, 2.073, 7.448], [11.93, 7.206, 3.068], [13.846, 0.163, 1.472], [13.971, 0.227, 11.026], [8.325, 12.98, 10.908], [13.638, 5.513, 3.584], [8.069, 10.932, 3.909], [5.408, 11.743, 1.41]], "Ge": [[4.349, 5.424, 2.383], [0.141, 10.775, 6.945], [6.271, 7.412, 11.719], [0.493, 5.991, 1.295], [9.622, 4.038, 4.567], [2.589, 10.049, 3.319], [10.975, 11.844, 4.958], [0.165, 5.005, 10.047], [12.508, 3.695, 2.358], [0.034, 11.892, 11.386], [4.163, 8.938, 13.761], [2.985, 1.765, 1.678], [3.166, 5.536, 11.231], [6.765, 6.202, 5.202], [9.599, 6.464, 10.679], [6.68, 11.796, 7.388], [10.363, 6.365, 4.94], [13.804, 13.902, 6.206], [5.458, 5.564, 8.518], [2.889, 3.744, 8.049], [3.668, 9.352, 6.421], [11.378, 6.987, 14.113], [2.916, 6.471, 0.579], [7.844, 1.207, 11.479], [5.767, 3.545, 13.628], [3.062, 12.603, 1.301], [13.236, 8.959, 4.248], [11.239, 13.162, 13.031], [12.053, 5.049, 7.76], [0.052, 13.379, 8.693], [5.924, 2.373, 3.05], [2.871, 11.055, 9.371]], "Se": [[8.949, 12.368, 13.205], [4.574, 6.61, 4.464], [6.113, 11.629, 5.104], [6.521, 4.537, 1.779], [13.543, 1.71, 3.295], [7.319, 3.893, 5.296], [11.567, 0.118, 10.929], [2.558, 13.236, 8.657], [10.105, 3.579, 2.246], [13.588, 8.09, 0.694], [13.354, 4.161, 0.176], [8.845, 10.932, 7.794], [3.159, 6.139, 8.161], [6.477, 5.248, 10.664], [5.654, 11.085, 13.298], [3.299, 4.314, 13.566], [1.441, 8.117, 4.098], [5.082, 10.271, 8.572], [4.121, 8.206, 11.183], [1.79, 9.278, 8.183], [6.197, 7.424, 14.051], [1.428, 10.892, 1.464], [12.718, 8.868, 6.525], [9.013, 2.808, 10.199], [11.483, 13.273, 6.759], [9.389, 12.915, 3.512], [5.218, 3.279, 7.803], [4.825, 9.585, 2.504], [2.666, 11.408, 5.267], [8.577, 1.837, 13.65], [13.075, 11.237, 9.297], [8.919, 5.45, 12.929], [2.117, 10.718, 11.626], [1.755, 2.601, 6.325], [0.019, 6.197, 8.003], [10.372, 2.289, 5.994], [6.395, 13.899, 8.424], [12.726, 11.253, 13.208], [10.178, 6.448, 7.387], [1.82, 3.186, 10.142], [6.768, 7.191, 7.363], [3.482, 3.364, 3.434], [5.459, 1.201, 11.358], [11.641, 7.768, 11.598], [2.451, 13.722, 13.383], [5.168, 1.348, 0.751], [2.775, 14.056, 3.182], [8.373, 7.319, 3.912], [8.114, 8.647, 10.812], [0.855, 6.415, 11.761], [9.942, 9.08, 0.387], [12.83, 11.207, 3.515], [11.618, 0.609, 0.652], [12.063, 4.142, 10.022]]}}, "run_times": ["melt and quench on a learned NEP in LAMMPS, and an anneal on PET-MAD-S 1.6, 6 runs (100 atoms): 696 to 1,117 s each on 4 vCPUs (AMD EPYC, Intel Xeon).", "r²SCAN+rVV10 relaxation in VASP, 6 runs (100 atoms): 762 to 1,647 s each on 16 vCPUs (AMD EPYC, Intel Xeon).", "r²SCAN response to a field in VASP, 3 runs (100 atoms): 1,469 to 1,966 s each on 16 vCPUs (AMD EPYC).", "r²SCAN+rVV10 force constants in VASP, 3 runs (100 atoms): 426 to 568 s each on 16 vCPUs (AMD EPYC, Intel Xeon).", "r²SCAN+rVV10 elastic constants in VASP, 6 runs (100 atoms): 888 to 1,367 s each on 16 vCPUs (AMD EPYC, Intel Xeon).", "HSE06 levels in VASP, 4 runs (100 atoms): 226 to 389 s each on 16 vCPUs (AMD EPYC, Intel Xeon).", "r²SCAN optical spectrum in VASP, 4 runs (100 atoms): 350 to 778 s each on 16 vCPUs (AMD EPYC, Intel Xeon).", "r²SCAN response to a field in VASP, with no result: 11,811 s on 16 vCPUs (AMD EPYC)."]}